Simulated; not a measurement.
{"film": "amorphous In–Ga–Zn oxide (In:Ga:Zn = 1:2:1)", "defect": "one added H", "method": "Plane-wave PAW DFT in VASP 6.6.1, with the potentials In_d, Ga_d_GW, Zn, O and H, at 450 eV, in a periodic amorphous cell of about 72 metal atoms, made self-consistent at the one k-point (¼, ¼, ¼). Each run begins with a rough one in PBEsol, which in a charged cell gives a BRMIX warning, as it starts from neutral atoms. Every run is a single point at a structure that r²SCAN relaxed in our DFT code, in a cell that a learned potential had quenched. A defect's structure is a minimum from a search about one site. It needn't be the lowest there, nor its charge the stable one. The cell has one defect for about 100 O, and a uniform background cancels any charge. Its O are matched to the perfect film's by the least movement, which also names any vacant site, and a distance from the defect is from the nearest of that site and its H. The O K edge is the absorption of X-rays by one O's 1s electron, in the dipole approximation, as the mean of three polarisations. The cell is made self-consistent, without spin, with a whole 1s electron or half of one taken from that O and from the cell, in the meta-GGA r²SCAN or LAK. With that density held, the empty levels are found at four special k-points. A line's energy is its level, plus the cost in total energy of the whole hole in the same functional, plus one constant for each method, which puts crystalline ZnO's highest peak at 537.6 eV, the median of seven published spectra, which span 1.1 eV. Lines are Gaussians, 1 eV wide at half height, and there are no vibrations or excitations of a second electron. Everything is for 528 to 548 eV. The edge is where the cross-section first reaches 0.25 Mb, the mean energy is weighted by it, and a peak is a maximum that stands out by 3% of the highest. An initial-state shift is the depth of r²SCAN's 1s level with no hole, less the mean in the perfect cell. For that, the levels of the half of the atoms that lie furthest from the defect are aligned with the perfect cell's. The O is the hydroxyl's, or at a vacancy the one within 4 Å whose level the vacancy changes most, up or down. It's compared with the O at the same site of the perfect film. A film's spectrum would be the mean over all its O. The initial-state shifts aren't corrected for the charged defect's periodic images or background. In, Ga and Zn count as bonded to O within 2.65, 2.35 and 2.5 Å, and to H within 2.45, 2.2 and 2.25, and H to O within 1.3.", "film's_making": "The film is modelled by 8 cubic, periodic and stoichiometric cells of 171 atoms, with no surface and no hydrogen of their own. A learned potential cooled each from a melt, at 10 K/ps from 1,900 to 700 K, at no pressure. r²SCAN relaxed the cells to zero pressure, though a cube keeps a shear stress of about 1 GPa, and aged them: it put a vacancy (neutral, and +2) or a proton at each O, or a hydride beside each metal atom, relaxed, undid that and relaxed again, and kept any form that was over 0.04 eV lower with no O–O or metal–metal bond. A wider search can still find lower ones. A sputtered or ALD film isn't made so, and its structure may differ.", "known_errors": "At three sites in r²SCAN with a whole hole, a 3×3×3 mesh in place of the four k-points changed the cross-section by 1% on average, and moved the edge and peaks by at most 0.1 eV, though a faint peak can come or go. No larger cell was tried, and no second code has repeated a spectrum.", "lab_check": "Six measured peaks of crystalline β-Ga₂O₃, In₂O₃ and Mg(OH)₂ were compared with our nearest ones. On the scale that we had fixed beforehand, from the highest peaks of ZnO and MgO, r²SCAN's with a whole hole were 1.0 eV off on average, or 30% of the peaks' spacing, which misses our bar of 15%. That matched different peaks of MgO, so after seeing the spectra we set the scale here on ZnO alone. On it the miss is 0.5 eV (15%) with a whole hole in either functional, which is no fresh test. Half a hole does as well on the oxides, but gives no separate first peak in the hydroxide. The heights weren't checked, and we found no measured spectrum of a film like these or of a defect.", "series": "O K edges: added H atoms in amorphous In–Ga–Zn oxide (In:Ga:Zn = 1:2:1)", "cell": {"name": "cell 1, site 132", "atoms_with_no_defect": "In18 Ga36 Zn18 O99", "side_Å": 12.86, "film's_density_g/cm³": 5.66}, "charge": "+1", "hydrogen_is": "a hydroxyl", "atoms_within_4_Å_of_the_defect_or_described_below,_by_their_numbers_in_this_cell,_xyz_in_Å": "H 171: 0.00 0.00 0.00; O 72: 0.18 0.46 0.85; O 144: 0.12 -1.52 -1.27; O 81: -1.08 1.42 -1.26; Ga 26: -0.81 2.20 0.40; Ga 25: 0.50 -1.18 2.01; Zn 63: 2.21 1.02 0.15; O 113: -1.15 -1.93 1.39; O 132: 2.15 -1.15 1.02; Ga 46: -1.31 -2.32 -0.44; O 90: 2.30 0.06 -1.59; Zn 69: 0.77 -0.37 -2.79; Ga 53: -2.64 0.43 -1.33; O 88: 1.05 2.82 0.46; In 4: 2.10 -2.06 -0.88; O 129: -2.76 -1.37 -1.12; O 161: -2.48 1.82 1.17; O 116: 0.21 -0.18 3.57", "O": "atom 72", "is": "a hydroxyl's O", "neighbours_(and_how_many_O_each_metal_has)": "Ga at 2.03 Å (5 O), Ga at 2.05 Å (5 O), Zn at 2.22 Å (5 O); H at 0.981 Å", "from_the_defect_Å": 0.98, "in_the_perfect_film": "Ga at 1.87 Å (5 O), Ga at 1.88 Å (5 O), Zn at 2.01 Å (5 O)", "moved_from_there_Å": 0.43, "initial-state_shift_in_r²SCAN_eV": 0.48, "of_which_the_change_from_the_perfect_film_eV": 1.42, "absorption_in_the_perfect_film": {"cross-section_in_Mb_at_every_0.5_eV_from_528_eV": {"r²SCAN, whole hole": "0.00 0.00 0.00 0.00 0.00 0.02 0.06 0.15 0.31 0.52 0.66 0.77 0.77 0.62 0.51 0.52 0.64 0.73 0.73 0.64 0.60 0.75 1.01 1.07 0.82 0.61 0.52 0.47 0.45 0.51 0.58 0.58 0.49 0.40 0.39 0.43 0.41 0.38 0.38 0.39 0.39", "r²SCAN, half a hole": "0.00 0.00 0.00 0.01 0.02 0.05 0.10 0.18 0.33 0.48 0.59 0.75 0.80 0.66 0.54 0.55 0.67 0.75 0.74 0.65 0.61 0.73 1.02 1.22 1.11 0.87 0.71 0.60 0.59 0.66 0.71 0.66 0.57 0.54 0.56 0.53 0.47 0.46 0.45 0.45 0.47", "LAK, whole hole": "0.00 0.00 0.00 0.00 0.01 0.03 0.07 0.17 0.35 0.54 0.65 0.74 0.72 0.59 0.52 0.56 0.66 0.71 0.68 0.60 0.57 0.71 0.96 1.01 0.77 0.57 0.50 0.47 0.45 0.51 0.57 0.56 0.48 0.40 0.39 0.42 0.39 0.37 0.37 0.38 0.39"}, "peaks_in_eV_(and_Mb)": {"r²SCAN, whole hole": "533.7 (0.79), 536.7 (0.75), 539.3 (1.09), 543.2 (0.59), 545.6 (0.43)", "r²SCAN, half a hole": "533.8 (0.81), 536.7 (0.76), 539.5 (1.23), 543.0 (0.71)", "LAK, whole hole": "533.7 (0.76), 536.5 (0.71), 539.3 (1.04), 543.2 (0.58), 545.5 (0.42)"}, "edge_eV": {"r²SCAN, whole hole": 531.83, "r²SCAN, half a hole": 531.75, "LAK, whole hole": 531.74}, "mean_energy_eV": {"r²SCAN, whole hole": 539.16, "r²SCAN, half a hole": 539.49, "LAK, whole hole": 539.12}}, "absorption_with_the_defect": {"cross-section_in_Mb_at_every_0.5_eV_from_528_eV": {"r²SCAN, whole hole": "0.00 0.00 0.00 0.00 0.00 0.00 0.00 0.00 0.01 0.02 0.08 0.19 0.40 0.66 0.82 0.85 0.97 1.21 1.21 1.06 0.89 0.84 0.92 0.88 0.73 0.73 0.94 1.02 0.84 0.64 0.56 0.50 0.46 0.46 0.45 0.40 0.32 0.28 0.29 0.31 0.31", "r²SCAN, half a hole": "0.00 0.00 0.00 0.00 0.00 0.00 0.00 0.01 0.02 0.05 0.11 0.21 0.38 0.55 0.66 0.68 0.59 0.53 0.63 0.89 1.05 1.08 1.15 1.10 0.95 0.94 1.14 1.32 1.21 1.01 0.87 0.74 0.67 0.64 0.59 0.48 0.41 0.40 0.38 0.37 0.37", "LAK, whole hole": "0.00 0.00 0.00 0.00 0.00 0.00 0.00 0.00 0.01 0.02 0.07 0.18 0.38 0.64 0.79 0.84 0.99 1.22 1.22 1.06 0.88 0.80 0.87 0.85 0.71 0.66 0.82 0.97 0.86 0.65 0.57 0.52 0.47 0.46 0.45 0.41 0.33 0.29 0.28 0.30 0.31"}, "peaks_in_eV_(and_Mb)": {"r²SCAN, whole hole": "536.7 (1.24), 539.1 (0.93), 541.4 (1.03)", "r²SCAN, half a hole": "535.3 (0.69), 539.1 (1.16), 541.5 (1.33)", "LAK, whole hole": "536.7 (1.26), 539.2 (0.88), 541.5 (0.97)"}, "edge_eV": {"r²SCAN, whole hole": 533.67, "r²SCAN, half a hole": 533.64, "LAK, whole hole": 533.7}, "mean_energy_eV": {"r²SCAN, whole hole": 539.63, "r²SCAN, half a hole": 540.4, "LAK, whole hole": 539.65}}, "change_from_the_perfect_film_eV": {"edge": {"r²SCAN, whole hole": 1.84, "r²SCAN, half a hole": 1.88, "LAK, whole hole": 1.95}, "mean energy": {"r²SCAN, whole hole": 0.47, "r²SCAN, half a hole": 0.91, "LAK, whole hole": 0.53}}, "run_times": ["r²SCAN ground state, with core levels and field gradients, in VASP, 2 runs (171 to 172 atoms): 622 to 694 s each on 16 vCPUs (AMD EPYC, Intel Xeon).", "r²SCAN single point with a core hole, and its absorption at that density, in VASP, 2 runs (171 to 172 atoms): 1,448 to 2,767 s each on 16 vCPUs (AMD EPYC, Intel Xeon).", "r²SCAN single point with half a core hole, and its absorption at that density, in VASP, 2 runs (171 to 172 atoms): 1,613 to 2,734 s each on 16 vCPUs (AMD EPYC).", "LAK single point with a core hole, and its absorption at that density, in VASP, 2 runs (171 to 172 atoms): 1,639 to 2,665 s each on 16 vCPUs (AMD EPYC, Intel Xeon).", "LAK ground state, with core levels and field gradients, in VASP, 2 runs (171 to 172 atoms): 845 to 1,148 s each on 16 vCPUs (AMD EPYC)."]}